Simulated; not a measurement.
{"formula": "MgTaPt2", "space_group": "Pmm2", "property": "optical response and colour of a metal", "method": {"name": "r²SCAN", "program": "dft", "known_error": "In our tests on 21 metals, its reflectance near 633 nm missed the measured one by 4 percentage points in the median, but by 19 to 28 in copper, TiN and AuAl₂, and in an earlier test by 38 in VN."}, "notes": ["The spectrum is that of independent particles, without local fields or spin–orbit coupling. The free electrons' damping isn't calculated, but taken as 0.1 eV. The transitions between bands are smeared by 0.1 eV, and their lifetimes, which would smooth peaks and dips, are left out.", "A reflectance is a flat surface's at normal incidence, and the colour is that of its mirror reflection in daylight. They and ε are means over polarisations. The film is free-standing and has that mean ε, and the sunlight is AM1.5G. The sphere is far smaller than the wavelength, and a value for a range is a mean over photon energy.", "The lowest plasmon is taken as the first energy at which ε₁ rises through zero with an ε₂ under 2, or under 5 if that zero is sharp. The strongest peak of energy loss can lie far higher. Over 8 eV ε₁ often grazes zero, so the plasmon can be many eV wide, and another zero could have counted. Its energy hasn't been tested against measurement."], "caution": "The crystal's structure or ground state is in some doubt; see the notes after the results.", "structure": {"cell": {"a": 2.81, "b": 4.722, "c": 4.853}, "sites": [["Mg", "1a", 0, 0, 0], ["Ta", "1b", 0, 0.5, 0.4152], ["Pt", "1c", 0.5, 0, 0.5174], ["Pt", "1d", 0.5, 0.5, 0.9213]], "relaxed_in": "r²SCAN", "starting_structure": "a calculated one from the Alexandria database"}, "values": {"unscreened_plasma_energy_of_free_electrons_eV": 5.45, "least_unscreened_plasma_energy_over_polarisations_eV": 4.89, "polarisation_of_plasmon_and_onset": "along a", "lowest_plasmon_eV": 14.56, "interband_onset_eV": null, "reflectance_percent": {"450 nm": 45, "550 nm": 53, "633 nm": 58, "650 nm": 58}, "permittivity_at_633_nm": {"ε1": -4.5, "ε2": 19}, "interband_ε2": {"0.5 eV": 40, "0.75 eV": 43, "1 eV": 37, "1.25 eV": 23, "1.5 eV": 20, "2 eV": 18, "3 eV": 12, "5 eV": 9.9}, "plasmonic_quality_−ε1/ε2_at_633_nm": 0.23, "colour_CIELAB": {"L*": 78, "a*": 2, "b*": 8, "C*": 8}, "sunlight_absorbed_by_an_opaque_piece_percent": 40, "daylight_through_a_10_nm_film_percent": 28, "width_of_hyperbolic_range_eV": 0.0, "absorption_of_a_small_sphere_in_water_um2_per_um3": {"400 to 700 nm": 18, "700 to 1350 nm": 5.5}, "mean_interband_ε2_from_800_to_2500_nm": 32}, "ground_state": {"method": "r²SCAN", "program": "dft", "energy_above_hull_meV_per_atom": 39, "magnetic_order": "none"}, "notes_on_the_results": {"notes": ["The free electrons' plasma energy is 5.45 eV (6.4 along a, 5.0 along b and 4.9 along c). The plasmon is given for light polarised along a, where the crystal conducts best. That polarisation's ε₁ first rises through zero at 2.65 eV, but with an ε₂ of 13 that is too damped to count as a plasmon. The lowest zero that is sharp, or has little loss, is the plasmon at 14.56 eV.", "For light polarised along a, the ε₂ of the transitions between bands is already over 1 at 0.3 eV, the lowest energy that is looked at, so no onset is given. A clear window, in which it stays under 1 just above the plasmon, is looked for only where the plasmon lies under 5 eV.", "At 633 nm, depending on the polarisation, it reflects 58% along a, 54% along b and 62% along c, a contrast of 8 points.", "The absorption of a small sphere of it in water has no strong, clear peak between 0.5 and 5 eV, but rises to 44 μm² per μm³ by 5 eV. The sphere's plasmon needs ε₁ near −3.5 and a small ε₂.", "From 4.14 eV to 5.94 eV, ε₁ is negative for one polarisation and positive for another, and that is the widest of several such stretches. But to count as hyperbolic it has to be larger in size than ε₂ in both, and no such range is 0.05 eV wide. Within that stretch it comes nearest at 4.96 eV, where ε is −3.1 + 9.6i along a, 2.2 + 10i along b and 3.4 + 9.8i along c.", "The remaining notes are on the crystal's structure and ground state.", "Another structure of this formula, one from Alexandria in space group P4/mmm, lies 38 meV per atom below the crystal."]}, "run_times": {"this_property": ["r²SCAN single point with independent-particle optics (4 atoms, 924 k-points, 462-point k-mesh for the optics, 67 bands, k·p interpolation between the k-points): 33 s on 4 vCPUs (Intel Xeon)."]}}